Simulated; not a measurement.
{"formula": "Mg2MnVO6", "space_group": "P1", "property": "magnetic ordering temperature, exchange couplings and magnons", "method": {"name": "r²SCAN+U (U = 1.7 eV on Mn and 1 eV on V) fit to collinear orders' energies, with a classical Monte Carlo", "program": "The DFT code and UppASD 6.0.2", "known_error": "On oxides and fluorides with a U it was mostly too low, and came within a quarter of the measured ordering temperature for 7 of 9 in our first test but only 1 of 11 in a second, where it gave 0.1 to 2 times the measured one, and it was far too high for a ferromagnetic iodide."}, "notes": ["The couplings are from the energies of collinear orders, with the relaxed crystal held. 38 runs were made, in cells of up to 40 atoms. The k-meshes have 48 to 108 points.", "The Curie–Weiss temperature is much rougher than an ordering temperature, and can have the wrong sign where couplings compete.", "A coupling's neighbours are the number of such pairs that an atom of its first site has, on average.", "With the same couplings, quantum spins S would have mean-field and Curie–Weiss temperatures (S + 1)/S times as large as these classical ones.", "With a U the couplings and magnons may still be too strong. Classical spins order too low, which can hide that in the temperature.", "The remaining notes are on the crystal's structure and ground state.", "In our tests on oxides, the gap in r²SCAN with a U missed measured ones by 0.5 eV on average, and was about as often too wide as too narrow.", "r²SCAN+U can choose the wrong magnetic order, or give one to a crystal that really has none."], "structure": {"cell": {"a": 4.976, "b": 5.048, "c": 5.34, "alpha": 61.93, "beta": 89.47, "gamma": 61.19}, "sites": [["Mg", "1a", 0, 0, 0], ["Mg", "1a", 0.4945, 0.0168, 0.481], ["Mn", "1a", 0.7825, 0.4374, 0.3543], ["V", "1a", 0.2833, 0.4253, 0.8536], ["O", "1a", 0.0752, 0.5157, 0.1649], ["O", "1a", 0.2091, 0.8578, 0.6983], ["O", "1a", 0.3985, 0.9539, 0.1469], ["O", "1a", 0.5623, 0.2689, 0.6623], ["O", "1a", 0.6871, 0.2479, 0.1703], ["O", "1a", 0.9304, 0.5189, 0.6602]], "relaxed_in": "r²SCAN+U (U = 1.7 eV on Mn and 1 eV on V)", "starting_structure": "a calculated one from the Alexandria database"}, "values": {"curie_temperature_K": 41, "mean_field_temperature_K": 55, "curie_weiss_temperature_K": 55, "model_keeps_the_order": true, "magnon_bandwidth_meV": 13, "spin_wave_stiffness_meV_Å2": 30, "exchange_stiffness_pJ_per_m": 0.49, "mean_spins_with_what_they_induce_μB": {"Mn": 4.0}, "chief_couplings": [{"pair": "Mn–Mn", "distance_Å": 4.98, "neighbours": 2, "J_meV": 1.12}, {"pair": "Mn–Mn", "distance_Å": 5.05, "neighbours": 2, "J_meV": -0.27}, {"pair": "Mn–Mn", "distance_Å": 5.1, "neighbours": 2, "J_meV": -0.33}, {"pair": "Mn–Mn", "distance_Å": 5.35, "neighbours": 2, "J_meV": 3.26}, {"pair": "Mn–Mn", "distance_Å": 5.35, "neighbours": 2, "J_meV": 0.84}, {"pair": "Mn–Mn", "distance_Å": 5.45, "neighbours": 2, "J_meV": 1.06}, {"pair": "Mn–Mn", "distance_Å": 7.26, "neighbours": 2, "J_meV": 0.06}, {"pair": "Mn–Mn", "distance_Å": 7.33, "neighbours": 2, "J_meV": 0.21}, {"pair": "Mn–Mn", "distance_Å": 7.52, "neighbours": 2, "J_meV": 1.12}]}, "ground_state": {"method": "r²SCAN+U", "program": "dft", "energy_above_hull_meV_per_atom": 96, "magnetic_order": "ferromagnetic"}, "notes_on_the_results": {"notes": ["They are fitted to E = −Σ J e·e over pairs of unit vectors, so a positive J favours parallel spins. There are 16 couplings, out to 8.9 Å, which take in those of longer bonds. Of the couplings, 7 are too small to tell from none, and taken as none. The fit misses the energies by 0.08 meV per spin, where those energies span 13 meV per spin.", "All of one atom's couplings add up to: Mn +14.1 meV.", "In the model this order is stable against every small turn, so no spiral, canting or other order lies lower.", "The magnons are from linear spin-wave theory without anisotropy. Their stiffness is the geometric mean of three principal values that run from 14 to 79 meV Å²."]}, "run_times": {"this_property": ["r²SCAN+U single point, 38 runs (spin-polarised): from 15 s (20 atoms, 96 k-points) to 89 s (40 atoms, 60 k-points) on 16 vCPUs, summing to 28 min.", "UppASD, classical Heisenberg Monte Carlo temperature scan with the model's ground state and spin waves (1 spin and 9 couplings per cell, supercells of some thousands of spins): 14 s on 16 vCPUs (Intel Xeon).", "Together these used 7.5 vCPU-hours."]}}